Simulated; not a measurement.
{"formula": "V2NiRh9", "space_group": "P4/mmm", "property": "orbital make-up of the electronic states", "method": {"name": "r²SCAN, with Löwdin's projections of the states", "program": "our DFT code", "known_error": "In our tests on 61 crystals, our DFT code and VASP agreed within 0.05 eV on a centre and 1 point on a share nine times in ten, but another choice of orbitals often changes a share by 10 to 60% of itself, and typically moves a centre by 0.1 eV, or by 0.3 for an early metal's d and 0.7 for a metal's p."}, "notes": ["Our DFT code projects the states on free atoms' orbitals, made orthogonal by Löwdin's method, and our own script averages over energy, so counts and shares are approximate.", "A shell's centre is the mean energy of the middle 80% of its filled states, over all its element's atoms, and its marks are the means around their 10% and 90% points. Its count includes its share of the bonds, so a formally empty shell has one too.", "Energies are from the Fermi level, and states are counted down to −12 eV, or −17 for V 3d. A shell may have gaps between its marks, so its centre is a mean and needn't be a level. Weight in a distant band can pull a mark far out, and the centre too.", "Densities of states are of both spins, and are converged to about 5%, except beside narrow peaks and in dips. Those at the Fermi level are averaged over about 0.1 eV, so beside a steep edge they take in its tail.", "The rest of the states lies in shells that aren't named, such as most elements' outer s, or in no orbital, as between the atoms. Most metals' empty p shells aren't projected on, so their neighbours' counts and shares take in part of that weight.", "The remaining notes are on the crystal's structure and ground state.", "r²SCAN can give a metal moments that are too large, or that the real one lacks, and can choose the wrong order."], "structure": {"cell": {"a": 3.766, "c": 11.267}, "sites": [["V", "2g", 0, 0, 0.3282], ["Ni", "1a", 0, 0, 0], ["Rh", "1c", 0.5, 0.5, 0], ["Rh", "2e", 0, 0.5, 0.5], ["Rh", "2h", 0.5, 0.5, 0.3339], ["Rh", "4i", 0, 0.5, 0.1685]], "relaxed_in": "r²SCAN", "starting_structure": "a calculated one from the Alexandria database"}, "values": {"filled_shells": {"V 3d": {"electrons_per_atom": 3.7, "centre_eV": -2.39, "lower_mark_eV": -5.1, "upper_mark_eV": -0.5}, "Ni 3d": {"electrons_per_atom": 8.7, "centre_eV": -1.83, "lower_mark_eV": -3.9, "upper_mark_eV": -0.4}, "Rh 4d": {"electrons_per_atom": 8.2, "centre_eV": -3.1, "lower_mark_eV": -5.3, "upper_mark_eV": -0.8}}, "states_at_the_fermi_level_per_eV_per_atom": 0.89, "mean_states_per_eV_per_atom_in_ranges_from_the_fermi_level": {"−1.5 to 0 eV": 1.33, "−0.3 to 0 eV": 0.98, "0 to 0.3 eV": 0.78, "0 to 1.5 eV": 1.14}, "shares_at_the_fermi_level_percent": {"Rh 4d": 62, "V 3d": 16, "Ni 3d": 12, "the rest": 10}, "states_at_the_fermi_level_per_eV_per_atom_of_its_element": {"V 3d": 0.85, "Ni 3d": 1.31, "Rh 4d": 0.74}}, "ground_state": {"method": "r²SCAN", "program": "our DFT code", "energy_above_hull_meV_per_atom": 19, "magnetic_order": "antiferromagnetic"}, "notes_on_the_results": {"notes": ["Within 1.5 eV of the Fermi level the density of states, per eV and atom and averaged over about 0.1 eV, is highest (1.65) at −1.45 eV. Within 1.5 eV of the Fermi level it is lowest (0.70) at +0.25 eV."]}, "run_times": {"this_property": ["Our DFT code, r²SCAN single point with density of states (24 atoms, 250 k-points, 1,377-point k-mesh for the density of states, spin-polarised): 2.4 min on 16 vCPUs (AMD EPYC)."]}}